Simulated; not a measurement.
{"series": "Capture at the (+1/0) level of defects on a site of P in zinc-blende InP", "what_changes": "the atom that is put in", "about": "These values are gathered from the members' own records, and the series may have further members that aren't given here. A pair of members is compared in the methods that have both. The methods disagree on it if two put it in opposite orders, each by more than any stated margin, and it's otherwise too close to tell if one is within that margin. Signs are counted likewise. A percentage is null where the mean size is within the margin. Agreement between methods doesn't show that they're right.", "quantities": [{"quantity": "the level above the valence band, in eV", "methods_and_checks": ["DFT, in supercells of 120 to 224 sites, with the screened hybrid HSE06, r²SCAN with 1/ε∞ of exact exchange (DD-r²SCAN), the middle-range hybrid HISS and plain r²SCAN. Each has its own band edges and its own curves, along the line between the two charges' minima. A small v is a vacancy. HSE06's levels passed their lab check, missing 55 measured ones, mostly in Si, Ge and GaN, by 0.13 eV on average (10% of the gap), while HISS's and r²SCAN's failed it. HSE06's differences within a host missed by 0.14 eV, nearly their own mean size, its only three in oxides were about 0.4 eV too shallow, and no gate oxide or silicon nitride was checked."], "members": [{"member": "v_P", "note": "0 is never the stable charge.", "HSE06": 1.22, "DD-r²SCAN": 1.18, "HISS": 1.47}, {"member": "O_P", "HSE06": 1.14, "DD-r²SCAN": 1.16, "HISS": 1.4, "r²SCAN": 0.87}, {"member": "Ga_P", "note": "Its own record has further notes."}, {"member": "In_P", "HSE06": 0.68, "DD-r²SCAN": 0.69, "HISS": 0.83, "r²SCAN": 0.45}]}, {"quantity": "the mean of the two charges' relaxation energies, in eV", "methods_and_checks": ["DFT, in supercells of 120 to 224 sites, with the screened hybrid HSE06, r²SCAN with 1/ε∞ of exact exchange (DD-r²SCAN), the middle-range hybrid HISS and plain r²SCAN. Each has its own band edges and its own curves, along the line between the two charges' minima. A small v is a vacancy. These missed their lab check: 20 in HSE06, mostly in GaN, were too large by 0.17 eV on average (53% of their mean), as an offset and not a factor, though changes within a host were good to 28%."], "members": [{"member": "v_P", "note": "0 is never the stable charge.", "HSE06": 0.4, "DD-r²SCAN": 0.41, "HISS": 0.43}, {"member": "O_P", "HISS": 0.13}, {"member": "Ga_P", "note": "Its own record has further notes.", "HSE06": 0.29, "DD-r²SCAN": 0.27, "HISS": 0.32}, {"member": "In_P", "HSE06": 0.27, "HISS": 0.29, "r²SCAN": 0.23}]}, {"quantity": "the classical barrier to capturing an electron, in eV, where the level is in the gap and the curves give one under 2.5", "methods_and_checks": ["DFT, in supercells of 120 to 224 sites, with the screened hybrid HSE06, r²SCAN with 1/ε∞ of exact exchange (DD-r²SCAN), the middle-range hybrid HISS and plain r²SCAN. Each has its own band edges and its own curves, along the line between the two charges' minima. A small v is a vacancy. These missed their lab check: half of 16 in HSE06 were 0.12 to 2.3 eV where the measured activation energy is under 0.09, so a high one doesn't show that the real capture is slow."], "members": [{"member": "v_P", "note": "0 is never the stable charge.", "HSE06": 0.05, "DD-r²SCAN": 0.02, "HISS": 0.02}, {"member": "O_P", "HSE06": 0.02, "DD-r²SCAN": 0.08, "HISS": 0.07, "r²SCAN": 0.01}, {"member": "Ga_P", "note": "Its own record has further notes. HSE06's, DD-r²SCAN's, HISS's and r²SCAN's rest on an extended curve."}, {"member": "In_P", "note": "HSE06's, DD-r²SCAN's, HISS's and r²SCAN's rest on an extended curve."}]}, {"quantity": "the classical barrier to capturing a hole, in eV, where the level is in the gap and the curves give one under 2.5", "methods_and_checks": ["DFT, in supercells of 120 to 224 sites, with the screened hybrid HSE06, r²SCAN with 1/ε∞ of exact exchange (DD-r²SCAN), the middle-range hybrid HISS and plain r²SCAN. Each has its own band edges and its own curves, along the line between the two charges' minima. A small v is a vacancy. These missed their lab check: half of 16 in HSE06 were 0.12 to 2.3 eV where the measured activation energy is under 0.09, so a high one doesn't show that the real capture is slow."], "members": [{"member": "v_P", "note": "0 is never the stable charge. HSE06's and DD-r²SCAN's rest on an extended curve."}, {"member": "O_P", "note": "HSE06's is over 2.5."}, {"member": "Ga_P", "note": "Its own record has further notes.", "HSE06": 0.05, "DD-r²SCAN": 0.06, "HISS": 0.13, "r²SCAN": 0.0}, {"member": "In_P", "r²SCAN": 0.07}]}]}